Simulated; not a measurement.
{"subject": "A step of wet etching: the Si–H bond of Si(GeH₃)₂(SiH₃)–H, attacked in water by HF, with 3 further water molecules", "context": "The cluster is a free molecule that stands for one site of SiGe, with no lattice to hold it. The etchant is met in dilute HF. Clusters and etchants are crossed systematically, so this needn't be a workable etch, and one step's rate isn't a film's etch rate.", "cluster_smiles": "[SiH3][Si:1]([GeH3])([GeH3])[H:2]", "etchant_smiles": "[FH:3]", "numbered_atoms": "1 is the centre, 2 leaves it, and 3 or an atom like it attacks. Protons on N, O, S and halogens are free to move, so the names are of the starting forms.", "total_charge": 0, "method": {"search": "A learned potential (OrbMol-v2), with a correction for the solvent that we fitted to DFT, searched at random for the complexes, intermediates and saddles, with protons passing directly or by way of the other molecules. It kept only paths on which the named etchant breaks the named bond, though a water may bind the centre too, and which leave the cluster's other bonds whole. So an attack by another of the molecules, on another bond or on a capping group may be faster. Most of that search ran on a quicker network that we taught to copy the potential, which then refined the lowest. All structures are closed shells, so no path by way of radicals, or of the solid's own electrons and holes, was searched.", "structures_and_vibrations": "B3LYP-D4 in PySCF, in a C-PCM continuum of water with SMD's radii (but at least 2 Å for metals), then converged the lowest candidates, followed each saddle downhill to both its ends by relaxations in short steps, and gave the vibrations, by differences of its forces. Its basis is def2-SVP on H to F, and def2-TZVP on heavier atoms without the main groups' f functions, with diffuse functions on N, chalcogens and halogens. Every structure, vibration and energy here is from DFT or beyond. ", "energies": "Final energies are single points by PySCF, in the def2-TZVPD basis with density fitting, in SMD's continuum of water at 25 °C, with SMD18's radii for Br and I and at least 2 Å for each metal. Elements past Kr have def2's scalar-relativistic core potentials, and there is no other relativity, no spin–orbit coupling and no counterpoise correction. The second continuum is C-PCM, with 1.2 times the van der Waals radii (1.32 Å for H, and at least 2.4 Å for metals) and no surface tensions. The values in a vacuum are on the same structures. There most ions with two or more negative charges don't bind their last electrons, which only the basis holds in. CCSD(T) is a composite estimate of its basis limit in a vacuum, with ωB97M-V's solvation energy added: Hartree–Fock in quadruple zeta, MP2's correlation extrapolated from triple and quadruple zeta (both by PySCF), and Psi4's DLPNO-CCSD(T) less its local MP2 in triple zeta, with its normal cut-offs, but for a tight one on pairs and looser ones on triples. The bases are jun-cc-pV(n+d)Z for H, B to F and Al to Cl, cc-pwCVnZ for the d block, and aug-cc-pwCVnZ less its highest diffuse shell for the heavier p block, with core potentials from Cu on. The d block's outer cores and the heavier p block's d shells are correlated, and other cores are frozen. On 14 small reactions of ours, the local approximation was 0.014 eV (0.6% of their mean size) from canonical CCSD(T) on average, and at most 0.04 eV (3%), and bound every complex a little too weakly.", "charges_and_bond_orders": "Charges, Wiberg's bond orders (both in intrinsic atomic orbitals) and frontier levels are ωB97M-V's in SMD. Atoms are numbered by their lines in that point's own structure, and angles are in degrees.", "free_energies": "A free energy adds to each method's energy the zero-point and thermal terms of a rigid rotor and harmonic oscillator, with Grimme's free-rotor entropy for soft modes, at 1 mol/L. Each state is the lowest arrangement that was found for it, with no symmetry number or entropy of conformers, so values are for one bond. Changes of conformer and of hydrogen bonds, the moves of protons away from an intermediate's centre or within the reactants' and products' complexes, and a metal's uptake of water are all taken to be fast.", "barriers_and_rates": "The barrier is the largest rise in free energy along the path, from the separate reactants, their complex, or any intermediate that is reached before that rise's top. B3LYP-D4, with estimated thermal terms, judges which minima off the path are so reached. But where such a minimum seemed deep enough to raise the barrier, and its way in lay within about 30 kJ/mol of that top, ωB97M-V at 25 °C settles it for all methods. Every method's barrier is along the path that is lowest by ωB97M-V, which needn't be its own lowest. Rates are Eyring's, with no tunnelling or recrossing. The continuum is that of pure water at 25 °C at every temperature, which is a rough stand-in for a hot or concentrated bath, and its own entropy is counted in the energy. Bringing molecules together costs a gas's entropy here, so a barrier from the separate reactants probably grows too fast with temperature, by roughly 15 kJ/mol in 100 K, and these rates give no reliable activation energy."}, "known_errors": "These calculations missed their check against measurements, in every method. On 31 measured rates of molecules in water, ωB97M-V's barriers are 13 kJ/mol (17%) off on average, which is over a hundredfold in rate. It orders 49 of 53 clearly different pairs of molecules' rates rightly, but its differences are about as far off as the measured ones are large. Against 19 etch rates of Si, Ge and their compounds, each taken as one site's barrier, it's 27 kJ/mol (30%) off, and orders only 16 of 21 clear pairs rightly, so it doesn't predict selectivities. Its 22 activation energies are 30 kJ/mol (51%) too low on average. No molecule tested an oxidation, fluoride's attack on Si, or any bond of Si or Ge but Si–O, and nothing tested HfO₂, ZrO₂, a low-k film or any III–V compound but AlN. For Si–Si and Si–H bonds, ωB97M-V's barriers are 4 kJ/mol (5%) off on average against five etch rates of silicon, in baths with no oxidant. In our own tests, three new searches in place of the one, with an earlier and less thorough way of following them up, moved 102 barriers by 4 kJ/mol (6%) on average, 13 of them by over 10, and by at most 26. Converging and vibrating the structures again in a triple-zeta basis on every atom moved 21 smaller cases' barriers by 1.2 kJ/mol (1.4%) on average, and by at most 4. The forces leave out the grid's response. Adding it, on a finer grid, moved 34 structures' free energies by 0.3 kJ/mol on average (0.4% of a typical barrier), and by at most 3.", "separate_reactants": {"about": "The zero of every level is the cluster alone at 1 mol/L, and the etchant together with its waters at 1 mol/L, each in the continuum.", "cluster": {"centre": "Si2", "centre's_charge": 0.09, "centre's_neighbours": [{"atoms": "Si2–H8", "group": "H, which leaves", "length_ang": 1.49, "bond_order": 0.96, "charge": -0.1}, {"atoms": "Si2–Si1", "group": "SiH₃", "length_ang": 2.343, "bond_order": 1.0, "charge": 0.41, "angle_from_the_leaving_atom": 109}, {"atoms": "Si2–Ge3", "group": "GeH₃", "length_ang": 2.392, "bond_order": 0.99, "charge": 0.25, "angle_from_the_leaving_atom": 109}, {"atoms": "Si2–Ge4", "group": "GeH₃", "length_ang": 2.392, "bond_order": 0.99, "charge": 0.25, "angle_from_the_leaving_atom": 109}], "highest_filled_eV": -9.526, "lowest_empty_eV": 1.182}, "etchant_with_its_waters": {"molecules": "HF + 3 H₂O", "highest_filled_eV": -11.694}}, "mechanism": "associative: the centre takes a new group, and the bond breaks afterwards", "lowest_path_found": [{"point": "the reactants' complex", "molecules": "Ge₂Si₂H₁₀ + HF + 3 H₂O", "free_energy_at_25_C_kJ_per_mol": {"ωB97M-V": 26.2, "PBE0-D3(BJ)": 24.9, "r²SCAN-D4": 26.6, "LC-ωPBE-D3(BJ)": 24.7, "ωB97M-V in C-PCM": 43.1}, "energy_without_thermal_terms_by_ωB97M-V_kJ_per_mol": -24.2, "centre": "Si2", "centre's_charge": 0.08, "centre's_neighbours": [{"atoms": "Si2–H5", "group": "H, which leaves", "length_ang": 1.487, "bond_order": 0.96, "charge": -0.1}, {"atoms": "Si2–Si1", "group": "SiH₃", "length_ang": 2.343, "bond_order": 1.0, "charge": 0.42, "angle_from_the_leaving_atom": 109}, {"atoms": "Si2–Ge3", "group": "GeH₃", "length_ang": 2.394, "bond_order": 0.99, "charge": 0.24, "angle_from_the_leaving_atom": 109}, {"atoms": "Si2–Ge4", "group": "GeH₃", "length_ang": 2.394, "bond_order": 0.99, "charge": 0.24, "angle_from_the_leaving_atom": 109}]}, {"point": "saddle 1", "what": "Between the two ends of its descents, Si2–F6 forms, H19 moves from O9 to O8 and H24 moves from F6 to O9.", "unstable_mode_per_cm": "385i", "that_mode_mostly_changes": ["O9–H19", "O8–H19"], "free_energy_at_25_C_kJ_per_mol": {"ωB97M-V": 79.9, "PBE0-D3(BJ)": 79.2, "r²SCAN-D4": 75.5, "LC-ωPBE-D3(BJ)": 85.1, "ωB97M-V in C-PCM": 95.3}, "energy_without_thermal_terms_by_ωB97M-V_kJ_per_mol": 31.1, "note": "By ωB97M-V, with the thermal terms, it lies under a neighbouring minimum, and so is no barrier from that side.", "centre": "Si2", "centre's_charge": 0.41, "centre's_neighbours": [{"atoms": "Si2–H5", "group": "H, which leaves", "length_ang": 1.488, "bond_order": 0.91, "charge": -0.14}, {"atoms": "Si2–Si1", "group": "SiH₃", "length_ang": 2.34, "bond_order": 0.98, "charge": 0.36, "angle_from_the_leaving_atom": 120}, {"atoms": "Si2–Ge3", "group": "GeH₃", "length_ang": 2.539, "bond_order": 0.76, "charge": 0.01, "angle_from_the_leaving_atom": 90}, {"atoms": "Si2–Ge4", "group": "GeH₃", "length_ang": 2.393, "bond_order": 0.96, "charge": 0.2, "angle_from_the_leaving_atom": 119}, {"atoms": "Si2–F6", "group": "F", "length_ang": 1.926, "bond_order": 0.26, "charge": -0.66, "hydrogen_bonds_accepted": 1, "angle_from_the_leaving_atom": 86}], "other_changing_bonds": [{"atoms": "F6–H24", "length_ang": 1.515, "bond_order": 0.15}, {"atoms": "O8–H19", "length_ang": 1.177, "bond_order": 0.45}, {"atoms": "O9–H19", "length_ang": 1.24, "bond_order": 0.39}]}, {"point": "intermediate 1", "what": "an adduct", "molecules": "Ge₂Si₂H₁₀F⁻ + H₃O⁺ + 2 H₂O", "free_energy_at_25_C_kJ_per_mol": {"ωB97M-V": 84.3, "PBE0-D3(BJ)": 83.9, "r²SCAN-D4": 80.8, "LC-ωPBE-D3(BJ)": 91.2, "ωB97M-V in C-PCM": 100.6}, "energy_without_thermal_terms_by_ωB97M-V_kJ_per_mol": 29.2, "centre": "Si2", "centre's_charge": 0.45, "centre's_neighbours": [{"atoms": "Si2–H5", "group": "H, which leaves", "length_ang": 1.489, "bond_order": 0.91, "charge": -0.14}, {"atoms": "Si2–Si1", "group": "SiH₃", "length_ang": 2.341, "bond_order": 0.97, "charge": 0.35, "angle_from_the_leaving_atom": 120}, {"atoms": "Si2–Ge3", "group": "GeH₃", "length_ang": 2.559, "bond_order": 0.74, "charge": -0.01, "angle_from_the_leaving_atom": 89}, {"atoms": "Si2–Ge4", "group": "GeH₃", "length_ang": 2.395, "bond_order": 0.96, "charge": 0.2, "angle_from_the_leaving_atom": 119}, {"atoms": "Si2–F6", "group": "F", "length_ang": 1.879, "bond_order": 0.29, "charge": -0.66, "hydrogen_bonds_accepted": 1, "angle_from_the_leaving_atom": 87}]}, {"point": "saddle 2", "what": "Between the two ends of its descents, Si2–H5 breaks and H22 moves from O8 to H5.", "unstable_mode_per_cm": "712i", "that_mode_mostly_changes": ["H5–H22", "O8–H22"], "free_energy_at_25_C_kJ_per_mol": {"ωB97M-V": 89.5, "PBE0-D3(BJ)": 83.3, "r²SCAN-D4": 77.1, "LC-ωPBE-D3(BJ)": 92.2, "ωB97M-V in C-PCM": 101.6}, "energy_without_thermal_terms_by_ωB97M-V_kJ_per_mol": 49.9, "centre": "Si2", "centre's_charge": 0.52, "centre's_neighbours": [{"atoms": "Si2–H5", "group": "H, which leaves", "length_ang": 1.836, "bond_order": 0.37, "charge": -0.31}, {"atoms": "Si2–Si1", "group": "SiH₃", "length_ang": 2.336, "bond_order": 0.96, "charge": 0.38, "angle_from_the_leaving_atom": 77}, {"atoms": "Si2–Ge3", "group": "GeH₃", "length_ang": 2.392, "bond_order": 0.95, "charge": 0.22, "angle_from_the_leaving_atom": 83}, {"atoms": "Si2–Ge4", "group": "GeH₃", "length_ang": 2.392, "bond_order": 0.95, "charge": 0.21, "angle_from_the_leaving_atom": 84}, {"atoms": "Si2–F6", "group": "F", "length_ang": 1.732, "bond_order": 0.43, "charge": -0.66, "hydrogen_bonds_accepted": 0, "angle_from_the_leaving_atom": 177}], "other_changing_bonds": [{"atoms": "H5–H22", "length_ang": 1.092, "bond_order": 0.32}, {"atoms": "O8–H22", "length_ang": 1.144, "bond_order": 0.5}]}, {"point": "the products' complex", "molecules": "Ge₂Si₂H₉F + H₂ + 3 H₂O", "free_energy_at_25_C_kJ_per_mol": {"ωB97M-V": -28.9, "PBE0-D3(BJ)": -8.9, "r²SCAN-D4": -18.4, "LC-ωPBE-D3(BJ)": -21.3, "ωB97M-V in C-PCM": -24.0}, "energy_without_thermal_terms_by_ωB97M-V_kJ_per_mol": -53.7, "centre": "Si2", "centre's_charge": 0.62, "centre's_neighbours": [{"atoms": "Si2–H5", "group": "H₂, which leaves", "length_ang": 3.571, "bond_order": 0, "charge": 0.0}, {"atoms": "Si2–Si1", "group": "SiH₃", "length_ang": 2.352, "bond_order": 0.97, "charge": 0.39}, {"atoms": "Si2–Ge3", "group": "GeH₃", "length_ang": 2.398, "bond_order": 0.96, "charge": 0.22}, {"atoms": "Si2–Ge4", "group": "GeH₃", "length_ang": 2.399, "bond_order": 0.96, "charge": 0.23}, {"atoms": "Si2–F6", "group": "F", "length_ang": 1.671, "bond_order": 0.56, "charge": -0.61, "hydrogen_bonds_accepted": 0}], "imaginary_modes_counted_as_real_per_cm": ["41i"]}], "barrier": {"at_25_C_kJ_per_mol": {"ωB97M-V": 89.5, "PBE0-D3(BJ)": 83.9, "r²SCAN-D4": 80.8, "LC-ωPBE-D3(BJ)": 92.2, "ωB97M-V in C-PCM": 101.6}, "range_over_the_methods_kJ_per_mol": 20.8, "that_range_as_percent_of_ωB97M-V's_barrier": 23, "by_ωB97M-V_it_runs": "from the separate reactants to saddle 2", "its_parts_by_ωB97M-V_kJ_per_mol": {"energy_in_a_vacuum": 82.5, "the_continuum": -32.6, "zero_point_energy": -7.7, "thermal_enthalpy": 3.3, "minus_T_times_entropy": 44.1}, "the_same_rise_by_the_structures'_B3LYP-D4_kJ_per_mol": 102.0}, "rates": [{"celsius": 25, "barrier_by_ωB97M-V_kJ_per_mol": 89.5, "log10_of_the_rate_per_second_with_1_mol_per_L_of_etchant": {"ωB97M-V": -2.9, "PBE0-D3(BJ)": -1.9, "r²SCAN-D4": -1.4, "LC-ωPBE-D3(BJ)": -3.4, "ωB97M-V in C-PCM": -5.0}, "log10_of_the_dilute_rate_constant_from_the_separate_reactants_by_ωB97M-V_L_per_mol_s": -2.9}, {"celsius": 80, "barrier_by_ωB97M-V_kJ_per_mol": 98.4, "log10_of_the_rate_per_second_with_1_mol_per_L_of_etchant": {"ωB97M-V": -1.7, "PBE0-D3(BJ)": -0.9, "r²SCAN-D4": -0.5, "LC-ωPBE-D3(BJ)": -2.1, "ωB97M-V in C-PCM": -3.5}}], "net_reaction": {"about": "That bond's reaction with the neutral reagent, between separate molecules in the continuum with no explicit water, each at 1 mol/L but for water, which is pure. Against eight measured equilibria, ωB97M-V's net reactions are 28 kJ/mol (109%) too favourable for the four in which HF replaces a borate's OH, and 6 (47%) off on average for the rest. Against the NBS tables (Wagman et al., J. Phys. Chem. Ref. Data 11, Suppl. 2, 1982), ωB97M-V in SMD hydrates a lone HF 14 kJ/mol (43%) too weakly, and a water 4 kJ/mol (16%) too strongly, which by itself makes the side with HF too high.", "smiles": "F + [SiH3][SiH]([GeH3])[GeH3] >> F[Si]([SiH3])([GeH3])[GeH3] + [H][H]", "free_energy_at_25_C_kJ_per_mol": {"ωB97M-V": -69.4, "PBE0-D3(BJ)": -59.4, "r²SCAN-D4": -74.4, "LC-ωPBE-D3(BJ)": -63.5, "CCSD(T)": -66.3, "ωB97M-V in C-PCM": -72.4}, "energy_without_thermal_terms_by_ωB97M-V_kJ_per_mol": -64.4}, "other_saddles_or_held_points": {"about": "These are the structures' own B3LYP-D4 energies, with no thermal terms, above the reactants' complex. None is on the paths above.", "list": [{"between": ["the reactants' complex", "the products' complex"], "is_a_saddle": true, "energy_kJ_per_mol": 92.8, "changing_bonds_ang": ["Si–H 1.77", "Si–F 1.77", "H–H 1.11", "O–H 1.14", "O–H 1.03", "O–H 1.54"]}]}, "starts_in_the_search": 10059, "series": ["Si–H, with SiH₃ or GeH₃ on the centre, in which what changes is the number of GeH₃ groups on the centre", "Si(GeH₃)₂(SiH₃)–H with each etchant"], "structures_ang": {"the separate cluster": ["Si -1.937 -0.608 0.933", "Si -0.317 0.484 -0.358", "Ge 1.332 1.467 1.070", "Ge 0.727 -1.076 -1.842", "H -2.601 0.336 1.872", "H -1.293 -1.685 1.732", "H -2.983 -1.226 0.074", "H -0.971 1.559 -1.157", "H 0.694 2.475 2.049", "H 2.033 0.369 1.898", "H 2.407 2.207 0.246", "H 1.813 -0.384 -2.692", "H 1.397 -2.203 -1.029", "H -0.302 -1.716 -2.797"], "the reactants' complex": ["Si 0.186 -3.144 -1.705", "Si 0.130 -1.204 -0.392", "Ge 2.331 -0.689 0.398", "Ge -1.346 -1.511 1.467", "H -0.363 -0.067 -1.215", "F -0.954 2.774 -1.956", "O -2.385 1.983 0.323", "O 1.122 2.798 -0.716", "O 0.027 2.198 1.646", "H -1.169 -3.493 -2.211", "H 1.091 -2.979 -2.874", "H 0.684 -4.281 -0.886", "H 3.132 -1.981 0.662", "H 3.103 0.152 -0.642", "H 2.272 0.114 1.714", "H -0.989 -0.550 2.619", "H -1.252 -2.956 2.002", "H -2.811 -1.243 1.055", "H -0.054 2.775 -1.471", "H -2.018 2.195 -0.559", "H -2.739 1.084 0.239", "H 1.738 2.107 -1.010", "H 0.831 2.535 0.204", "H -0.877 2.031 1.283", "H 0.311 1.352 2.026"], "saddle 1": ["Si 1.790 -1.174 -0.425", "Si -0.492 -1.323 -0.921", "Ge -0.050 -0.573 -3.305", "Ge -1.939 0.544 -0.537", "H -1.065 -2.600 -1.425", "F -0.881 -2.007 0.837", "O 1.100 2.473 0.868", "O -0.332 1.474 2.808", "O -0.118 -0.926 2.991", "H 2.294 0.183 -0.781", "H 2.556 -2.148 -1.255", "H 2.166 -1.420 0.997", "H 0.535 0.861 -3.531", "H 0.945 -1.473 -4.114", "H -1.318 -0.568 -4.226", "H -2.498 0.680 0.901", "H -3.162 0.488 -1.486", "H -1.212 1.871 -0.868", "H -0.213 0.305 2.879", "H 1.928 1.999 0.690", "H 0.578 2.370 0.054", "H -1.255 1.657 2.556", "H 0.241 1.837 2.053", "H -0.416 -1.366 2.128", "H 0.817 -1.163 3.110"], "intermediate 1": ["Si -1.817 0.996 -0.224", "Si -0.769 -0.806 -1.289", "Ge -0.165 0.726 -3.247", "Ge 1.552 -1.260 -0.907", "H -1.534 -1.668 -2.231", "F -1.281 -1.996 0.073", "O 1.486 1.722 1.644", "O -0.002 0.347 3.209", "O -0.171 -1.972 2.407", "H -3.030 1.397 -0.993", "H -0.911 2.180 -0.207", "H -2.254 0.759 1.182", "H 0.887 1.864 -3.011", "H 0.430 -0.019 -4.493", "H -1.360 1.517 -3.885", "H 1.873 -2.263 0.230", "H 2.302 0.053 -0.557", "H 2.241 -1.792 -2.187", "H -0.076 -0.677 2.837", "H 1.826 1.158 0.925", "H 0.975 2.413 1.192", "H -0.897 0.732 3.199", "H 0.577 0.903 2.563", "H -0.605 -1.991 1.506", "H 0.723 -2.323 2.266"], "saddle 2": ["Si -0.398 3.023 1.118", "Si -0.585 1.538 -0.676", "Ge 1.296 1.315 -2.136", "Ge -2.028 -0.350 -0.402", "H 0.499 0.630 0.497", "F -1.597 2.459 -1.737", "O -0.543 -2.521 2.470", "O 1.341 -1.369 1.039", "O 1.490 -2.649 -1.253", "H -1.137 4.309 0.951", "H -0.908 2.384 2.364", "H 1.033 3.369 1.350", "H 1.443 -0.138 -2.655", "H 1.212 2.211 -3.398", "H 2.621 1.659 -1.417", "H -1.357 -1.661 -0.874", "H -3.366 -0.226 -1.173", "H -2.391 -0.553 1.091", "H 1.634 -1.940 -1.905", "H -0.437 -2.390 3.426", "H -1.370 -2.061 2.245", "H 0.914 -0.346 0.758", "H 1.398 -1.888 0.172", "H 0.635 -1.818 1.605", "H 0.603 -2.987 -1.460"], "the products' complex": ["Si 1.224 -1.041 -1.248", "Si -0.904 -0.041 -1.166", "Ge -2.277 -0.720 0.679", "Ge -0.888 2.329 -1.531", "H -1.063 -3.565 -0.604", "F -1.693 -0.644 -2.510", "O 0.502 0.965 1.053", "O 2.785 2.374 0.337", "O 1.002 -0.951 2.938", "H 1.282 -1.989 -2.394", "H 2.285 -0.020 -1.444", "H 1.519 -1.799 -0.006", "H -1.567 -1.771 1.556", "H -3.589 -1.349 0.157", "H -2.644 0.482 1.573", "H 0.479 2.804 -2.066", "H -1.189 3.101 -0.231", "H -1.965 2.705 -2.575", "H 0.694 0.283 1.745", "H -0.098 1.595 1.480", "H 3.036 2.006 -0.523", "H 0.366 -1.659 2.747", "H 1.979 1.866 0.590", "H -1.148 -3.596 -1.361", "H 1.871 -1.363 2.805"]}, "run_times": ["search by a learned potential (OrbMol-v2) plus a model of solvation (25 atoms): 613 s on 32 vCPUs (AMD EPYC).", "convergence of saddles, with the descents to their ends, by B3LYP-D4 in C-PCM water, in PySCF, 3 runs (25 atoms): 581 to 1,797 s each on 8 vCPUs (Intel Xeon).", "relaxation of the lowest candidates by B3LYP-D4 in C-PCM water, in PySCF, 3 runs (25 atoms): 376 to 526 s each on 8 vCPUs (Intel Xeon).", "vibrations by B3LYP-D4 in C-PCM water, in PySCF, 7 runs (14 to 25 atoms): 145 to 819 s each on 16 vCPUs (AMD EPYC, Intel Xeon).", "search by a learned potential (OrbMol-v2) plus a model of solvation, 3 runs (11 to 14 atoms): 20 to 238 s each on 16 vCPUs (AMD EPYC, Intel Xeon).", "relaxation of the lowest candidates by B3LYP-D4 in C-PCM water, in PySCF, 5 runs (2 to 14 atoms): 12 to 117 s each on 4 vCPUs (AMD EPYC, Intel Xeon).", "vibrations by B3LYP-D4 in C-PCM water, in PySCF, 3 runs (2 to 11 atoms): 4 to 113 s each on 4 vCPUs (AMD EPYC).", "search by a learned potential (OrbMol-v2) plus a model of solvation, 2 runs (2 atoms): 11 to 13 s each on 4 vCPUs (AMD EPYC).", "def2-TZVPD single points in PySCF, in four functionals in SMD water, and in ωB97M-V also in C-PCM and a vacuum, 10 runs (2 to 25 atoms): 5 to 693 s each on 4 vCPUs (AMD EPYC, Intel Xeon)."]}